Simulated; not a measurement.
{"formula": "Ce3Ni6Si2", "space_group": "Im-3m", "property": "optical response and colour of a metal", "method": {"name": "r²SCAN", "program": "dft", "known_error": "In our tests on 21 metals, its reflectance near 633 nm missed the measured one by 4 percentage points in the median, but by 19 to 28 in copper, TiN and AuAl₂, and in an earlier test by 38 in VN."}, "notes": ["The spectrum is that of independent particles, without local fields or spin–orbit coupling. The free electrons' damping isn't calculated, but taken as 0.1 eV. The transitions between bands are smeared by 0.1 eV, and their lifetimes, which would smooth peaks and dips, are left out.", "A reflectance is a flat surface's at normal incidence, and the colour is that of its mirror reflection in daylight. They and ε are means over polarisations. The film is free-standing and has that mean ε, and the sunlight is AM1.5G. The sphere is far smaller than the wavelength, and a value for a range is a mean over photon energy.", "These are the figures of the magnetic order that is given, and can change much with that order. The plasma energy and colour can be far off if the moments are false. Correlation, which makes the electrons of a narrow f band heavier, is left out, so the real plasma energies are probably lower. r²SCAN misplaces the f levels of Ce, so the transitions from or to them are unreliable.", "The lowest plasmon is taken as the first energy at which ε₁ rises through zero with an ε₂ under 2, or under 5 if that zero is sharp. The strongest peak of energy loss can lie far higher. Over 8 eV ε₁ often grazes zero, so the plasmon can be many eV wide, and another zero could have counted. Its energy hasn't been tested against measurement.", "The remaining notes are on the crystal's structure and ground state.", "r²SCAN leaves the 4f electron of trivalent Ce at the Fermi level, which can make an insulator a metal. A partly filled 4f shell has several states in r²SCAN, and a calculation can end in one that is up to 0.1 eV per atom above the lowest.", "r²SCAN can give a metal moments that are too large, or that the real one lacks, and can choose the wrong order."], "values": {"unscreened_plasma_energy_of_free_electrons_eV": 1.31, "lowest_plasmon_eV": 15.31, "interband_onset_eV": null, "reflectance_percent": {"450 nm": 56, "550 nm": 56, "633 nm": 63, "650 nm": 63}, "permittivity_at_633_nm": {"ε1": -5.6, "ε2": 28}, "interband_ε2": {"0.5 eV": 81, "0.75 eV": 66, "1 eV": 41, "1.25 eV": 30, "1.5 eV": 33, "2 eV": 25, "3 eV": 15, "5 eV": 7.3}, "plasmonic_quality_−ε1/ε2_at_633_nm": 0.2, "colour_CIELAB": {"L*": 80, "a*": 3, "b*": 1, "C*": 3}, "sunlight_absorbed_by_an_opaque_piece_percent": 40, "daylight_through_a_10_nm_film_percent": 19, "absorption_of_a_small_sphere_in_water_um2_per_um3": {"400 to 700 nm": 13, "700 to 1350 nm": 3.7}, "mean_interband_ε2_from_800_to_2500_nm": 49}, "structure": {"cell": {"a": 8.77}, "sites": [["Ce", "12e", 0.2821, 0, 0], ["Ni", "24h", 0, 0.3361, 0.3361], ["Si", "8c", 0.25, 0.25, 0.25]], "relaxed_in": "r²SCAN", "starting_structure": "a measured one from the Crystallography Open Database"}, "ground_state": {"method": "r²SCAN", "program": "dft", "energy_above_hull_meV_per_atom": 26, "magnetic_order": "ferromagnetic"}, "notes_on_the_results": {"notes": ["The mean ε₁ first rises through zero at 0.97 eV, but with an ε₂ of 43 that is too damped to count as a plasmon. The lowest zero that is sharp, or has little loss, is the plasmon at 15.31 eV.", "The mean ε₂ of the transitions between bands is already over 1 at 0.3 eV, the lowest energy that is looked at, so no onset is given. A clear window, in which it stays under 1 just above the plasmon, is looked for only where the plasmon lies under 5 eV.", "The absorption of a small sphere of it in water has no strong, clear peak between 0.5 and 5 eV, but rises to 72 μm² per μm³ by 5 eV. The sphere's plasmon needs ε₁ near −3.5 and a small ε₂."]}, "run_times": {"this_property": ["r²SCAN single point with independent-particle optics (22 atoms, 7×7×7 k-mesh, 234 empty bands, k·p interpolation between the k-points, spin-polarised): 34 min on 16 vCPUs (AMD EPYC)."]}}